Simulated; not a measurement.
{"formula": "Ag2TeSeS2", "space_group": "Cc", "property": "relaxed structure and formation energy", "method": {"name": "r²SCAN+rVV10", "program": "dft"}, "notes": ["The values with spin–orbit coupling rest on a further run, with no atom moved. All the others leave it out.", "The hull is built from a list of measured and predicted phases of these elements, in the same method. Most of those were relaxed by a learned potential and then loosely by DFT, which in a few left the potential's cell as it was.", "In our tests the cohesive energies of 22 transition metals missed by 0.4 eV per atom on average, and a compound carries its elements' errors in proportion.", "A label such as Ag1 counts that element's sites, in the structure's order.", "r²SCAN+rVV10 puts Cu's and Ag's filled d levels too high, so such a compound's gap is typically 0.6 to 1.1 eV too narrow, and can close."], "structure": {"cell": {"a": 6.896, "b": 11.611, "c": 7.983, "beta": 118.52}, "sites": [["Ag", "4a", 0, 0.0183, 0], ["Ag", "4a", 0.049, 0.2982, 0.5391], ["Te", "4a", 0.0299, 0.3433, 0.0321], ["Se", "4a", 0.4427, 0.019, 0.1672], ["S", "4a", 0.4239, 0.3709, 0.1944], ["S", "4a", 0.486, 0.3003, 0.7294]], "relaxed_in": "r²SCAN+rVV10", "before_relaxation": {"source": "a calculated one from the Open Quantum Materials Database", "space_group": "Cc", "cell": {"a": 7.017, "b": 11.784, "c": 8.096, "beta": 115.55}, "sites": [["Ag", "4a", 0, 0.0286, 0], ["Ag", "4a", 0.0626, 0.2893, 0.5446], ["Te", "4a", 0.0302, 0.3515, 0.0321], ["Se", "4a", 0.4265, 0.0287, 0.1528], ["S", "4a", 0.4111, 0.3787, 0.1846], ["S", "4a", 0.4759, 0.2922, 0.7222]]}}, "values": {"formation_energy_eV_per_atom": -0.067, "energy_above_hull_meV_per_atom": 16, "cohesive_energy_eV_per_atom": 3.02, "band_gap_eV": 1.06, "gap_is_direct": false, "least_direct_gap_eV": 1.07, "density_g_per_cm3": 5.75, "volume_Å3_per_atom": 23.4, "magnetic_order": "none", "formation_energy_with_spin_orbit_eV_per_atom": -0.061, "band_gap_with_spin_orbit_eV": 1.02, "least_direct_gap_with_spin_orbit_eV": 1.03, "dimensions_of_bonding": 3, "is_polar": true, "nearest_neighbours_Å": {"Te–S": 2.41, "Te–Se": 2.51, "Ag–S": 2.53}, "neighbours": {"Ag1": "4 S (3 at 2.53 to 2.82 and 1 at 3.30 Å) and 2 Se at 2.68 and 3.50 Å [AgS₄Se₂ octahedron, uneven bonds, angles 72 to 103°]", "Ag2": "3 S (1 at 2.57, 1 at 2.65 and 1 at 2.68 Å) and 1 Se at 2.61 Å [AgS₃Se, with angles of 100 to 142°]", "Te": "2 S at 2.41 Å and 1 Se at 2.51 Å [TeS₂Se trigonal pyramid]", "Se": "1 Te at 2.51 Å and 3 Ag (1 at 2.61, 1 at 2.68 and 1 at 3.50 Å)", "S1": "1 Te at 2.41 Å and 3 Ag (1 at 2.53, 1 at 2.58 and 1 at 2.68 Å)", "S2": "1 Te at 2.41 Å and 4 Ag (3 at 2.57 to 2.82 and 1 at 3.30 Å)"}, "shortest_distances_of_other_pairs_Å": {"Ag–Ag": 3.69, "Ag–Te": 3.73}, "lowest_mixture_of_other_formulas": [{"formula": "Ag2TeS3", "space_group": "Cc", "share_of_atoms": 0.667, "formation_energy_eV_per_atom": -0.085, "structure_is_from": "the Materials Project"}, {"formula": "AgSe2", "space_group": "Pa-3", "share_of_atoms": 0.167, "formation_energy_eV_per_atom": -0.088, "structure_is_by_analogy": true}, {"formula": "Ag2Se", "space_group": "P2_12_12_1", "share_of_atoms": 0.083, "formation_energy_eV_per_atom": -0.125, "structure_is_from": "the Materials Project"}, {"formula": "Te2Se", "space_group": "C2", "share_of_atoms": 0.083, "formation_energy_eV_per_atom": -0.019, "structure_is_from": "our own calculations"}], "energy_above_that_mixture_meV_per_atom": 16}, "notes_on_the_results": {"notes": ["DFT reaches this structure both by itself and after a learned potential has taken the relaxation's first steps. No distortion of lower symmetry was looked for, except any that an order of spins or orbitals brings, so the crystal may be unstable against one.", "Through its 2 Se and 4 S, Ag1 shares edges with 4 Ag and 1 Te, and corners with 6 Ag (Ag–S/Se–Ag 91 to 162°) and 4 Te. Through its 1 Se and 3 S, Ag2 shares edges with 2 Ag, and corners with 6 Ag (Ag–S/Se–Ag 91 to 156°) and 4 Te. Through its 1 Se and 2 S, Te shares an edge with 1 Ag, and corners with 8 Ag.", "The formation energy is relative to fcc Ag, trigonal Te, trigonal Se and orthorhombic S₈.", "Another structure of this formula, one from OQMD in space group Cc too but with its atoms arranged differently, lies 12 meV per atom below the crystal. That structure has a formation energy of −0.079 eV per atom and 23.5 Å³ per atom, and is listed with 12 atoms in its primitive cell. On its own mesh of k-points, that structure's gap is 1.3 eV in r²SCAN+rVV10.", "No moments survive from a start with parallel spins.", "The band gap is indirect, from a point near k = (0.17, 0, 0.11) to Γ. At their nearest, the two edges' k-points lie 0.24 Å⁻¹ apart. The least direct gap lies at Γ. Here k is in the reciprocal axes of the conventional cell."], "on_the_method": {"known_error": "On compounds with a large volume per atom in our tests, it missed measured formation enthalpies by 0.06 eV per atom and volumes by 1.7% on average. Its competing phases and elements may have used any of our builds. Put on one zero, their energies agreed within 0.13 meV per atom in nine of ten, but about one magnetic run in fifty ended in another state."}}, "run_times": {"relaxation_and_ground_state": ["The learned potential PET-MAD, first guess at the structure, which DFT may not use (12 atoms): 14 s on 4 vCPUs (AMD EPYC).", "r²SCAN+rVV10 single point, 3 runs (12 atoms): from 11 s (3×3×3 k-mesh) to 25 s (32 k-points, spin-polarised) on 4 vCPUs (AMD EPYC), summing to 60 s.", "r²SCAN+rVV10 single point (12 atoms, 160 k-points): 14 s on 16 vCPUs (AMD EPYC).", "r²SCAN+rVV10 relaxation, 3 runs (12 atoms): from 8 s (32 k-points, 2 steps) to 18 s (32 k-points, 11 steps) on 16 vCPUs (AMD EPYC), summing to 36 s.", "r²SCAN+rVV10 single point with band energies (12 atoms, 32 k-points, bands at 83 k-points): 15 s on 16 vCPUs (AMD EPYC).", "r²SCAN+rVV10 single point with band energies (12 atoms, 32 k-points, bands at 24 k-points): 23 s on 4 vCPUs (AMD EPYC).", "r²SCAN+rVV10+SOC single point with band energies (12 atoms, 3×3×3 k-mesh, bands at 13 k-points): 17 s on 16 vCPUs (AMD EPYC).", "Together these used 28 vCPU-minutes."]}}